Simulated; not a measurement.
{"formula": "CsSmCdTe3", "space_group": "Cmcm", "property": "Bader charges", "method": {"name": "r²SCAN+rVV10, with Bader's analysis of the density", "program": "our DFT code", "known_error": "In our tests on ten compounds of lanthanides with 4f in the core, our DFT code's charge on the lanthanide was 0.03 to 0.08 e higher than VASP's, and no other element's differed by more."}, "notes": ["Sites are numbered by element in the order of the structure's list, and are given only where an element's atoms differ by 0.05 e or more.", "A Bader charge is not an oxidation state: in a salt it's usually smaller, and in an alloy it also counts how the atoms share the space.", "Our own script averages the atoms' charges, and gives any maximum of the density on a bond between two like atoms of a non-metal or metalloid to those atoms.", "The values leave out spin–orbit coupling.", "The remaining notes are on the crystal's structure and ground state.", "Sm is calculated as trivalent, with its 4f electrons held in the core, so their moment and levels are left out. Its PAW file is pslibrary's, regenerated with an added f projector that was set by agreement with VASP.", "Sm's empty 4f level may really lie below the conduction band, and narrow the gap.", "The gap in r²SCAN+rVV10 is typically 20 to 30% too narrow, by our tests.", "With spin–orbit coupling a gap in r²SCAN+rVV10 is usually too narrow, so it needn't be nearer the real one than the gap without.", "The ground state's values with spin–orbit coupling are our DFT code's without it, plus the changes that VASP finds in r²SCAN, since our DFT code can't add it with our PAW files that hold 4f electrons in the core."], "caution": "The crystal's structure or ground state is in some doubt; see the notes after the results.", "structure": {"cell": {"a": 4.546, "b": 16.725, "c": 11.901}, "sites": [["Cs", "4c", 0, 0.2521, 0.25], ["Sm", "4a", 0, 0, 0], ["Cd", "4c", 0, 0.5403, 0.25], ["Te", "4c", 0, 0.9352, 0.25], ["Te", "8f", 0, 0.3734, 0.5489]], "relaxed_in": "r²SCAN+rVV10", "starting_structure": "a measured one from the Crystallography Open Database"}, "values": {"mean_charges_e": {"Cs": 0.79, "Sm": 1.78, "Cd": 0.48, "Te": -1.01}, "charges_of_unlike_sites_e": {"Te1": -0.97, "Te2": -1.04}, "mean_basin_volumes_Å3": {"Cs": 39.5, "Sm": 20.0, "Cd": 22.4, "Te": 48.1}}, "ground_state": {"method": "r²SCAN+rVV10", "program": "our DFT code", "energy_above_hull_meV_per_atom": 0, "magnetic_order_without_4f_moments": "none"}, "notes_on_the_results": {"notes": ["The remaining notes are on the crystal's structure and ground state.", "The ground state's band edges weren't searched for again with spin–orbit coupling, so its gap with that may be too wide."]}, "run_times": {"this_property": ["Our DFT code, r²SCAN+rVV10 single point with Bader charges (12 atoms, 96 k-points): 48 s on 4 vCPUs (AMD EPYC)."]}}